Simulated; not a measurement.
{"formula": "Sb2S3", "space_group": "Pnma", "property": "point defect", "of": {"defect": "N on S's site", "site": ["S", "4c", 0.376, 0.25, 0.5607]}, "method": {"name": "r²SCAN+rVV10 supercell at one k-point, searched from several starting structures in PBEsol, corrected for its size, and set against HSE06's band edges, with the energies of the states that are stable or nearly so from a larger supercell of 120 atoms", "program": "VASP 6.6.1, with our DFT code for the band edges and the permittivity, and pydefect 0.10.1 for the correction", "known_error": "Twenty-four acceptors' levels were 0.26 eV from measured ones on average, and mostly too deep; formation energies were 0.5 eV off for Schottky and Frenkel pairs, nearly all in halides, and a like calculation of neutral oxygen vacancies was 0.8 eV off; those tests had no larger supercell, with which 21 acceptors' error fell from 0.22 to 0.16 eV."}, "notes": ["Charges from +3 to −1 were calculated, in a supercell of 60 atoms whose images lie 11.2 Å apart. There, at one mean-value k-point, away from Γ, VASP relaxed 77 defect structures with PBEsol, and then, with r²SCAN+rVV10, the best at each charge that the defect held. A relaxation stops, often at its first step in the second functional, once it is predicted to gain under 4 meV more in the first or 8 meV in the second, and that gain is counted. One that runs out of steps may have up to 50 meV left. The size correction (after Kumagai and Oba) uses a static permittivity of 11 to 124 by axis. Each of three sites of S had its own search through the charges. The numbers here are for the site S3, on which the defect costs least in r²SCAN+rVV10, to within 0.05 eV, at a charge of +3.", "N₂ is taken as no richer than at 1000 K and 1 bar, and all else is at 0 K.", "The remaining notes are on the crystal's structure and ground state.", "The gap in r²SCAN+rVV10 is typically 20 to 30% too narrow, by our tests."], "caution": "Some of these results are doubtful; see the notes after them.", "structure": {"cell": {"a": 11.472, "b": 3.841, "c": 11.215}, "sites": [["Sb", "4c", 0.029, 0.25, 0.1734], ["Sb", "4c", 0.3525, 0.25, 0.9652], ["S", "4c", 0.0496, 0.25, 0.6224], ["S", "4c", 0.2048, 0.25, 0.3092], ["S", "4c", 0.376, 0.25, 0.5607]], "relaxed_in": "r²SCAN+rVV10", "starting_structure": "a measured one from the Crystallography Open Database"}, "values": {"host_band_gap_eV": 1.82, "stable_charges": null, "transition_levels": [{"charges": "+3/+2", "above_valence_band_eV": 0.38, "below_conduction_band_eV": 1.45}, {"charges": "+2/+1", "above_valence_band_eV": null, "below_conduction_band_eV": null}, {"charges": "+1/-1", "above_valence_band_eV": null, "below_conduction_band_eV": null}], "formation_energy_with_fermi_level_at_valence_band_top_eV": {"+3": 1.42, "+2": 1.79, "+1": null, "-1": 3.22}, "formation_energy_with_fermi_level_in_mid_gap_eV": 2.31, "growth_for_these_energies": {"favours_the_defect": "most", "chemical_potentials_from_elements_at_0_K_eV": {"N": -1.03, "S": -0.53}, "in_equilibrium_with": ["N₂ gas at 1000 K and 1 bar", "elemental Sb"]}, "unpaired_electrons": {"+3": 2, "+2": 1, "+1": 0, "-1": 0}}, "ground_state": {"method": "r²SCAN+rVV10", "program": "our DFT code", "energy_above_hull_meV_per_atom": 0, "magnetic_order": "none"}, "notes_on_the_results": {"notes": ["Aligned by the mean electrostatic potential, HSE06's valence-band top lies 0.21 eV below r²SCAN+rVV10's, and its conduction-band bottom 0.17 eV above r²SCAN+rVV10's, whose gap is 1.45 eV with the supercell's settings. These values leave out spin–orbit coupling, which narrows the ground state's gap by 0.05 eV. Unless it is said below, a deep level stays put while those edges move, so its depth changes by that edge's shift.", "With r²SCAN+rVV10, VASP also relaxed the states that are stable or nearly so in a larger supercell, of 120 atoms whose images lie 16.0 Å apart, and corrected them likewise. That changed their energies by +0.22 eV at +3, +0.07 eV at +2, −0.03 eV at +1 and −0.06 eV at −1. The results include those changes, while the structures and any other state's energy are the first cell's. Counting from the valence-band top, the first cell alone gave (+3/−1) unsettled at 0.52 eV. A still larger cell might move (+3/+2) by up to as much again, either way.", "At a charge of −1, it has 3 Sb at 2.12 Å, where S had 2 Sb at 2.54 Å, and lies 0.7 Å off the site, and one Sb atom has moved 0.9 Å towards the defect's site. At a charge of +2, with one unpaired electron and 60% of the atoms' spin on one N and two S, it has 1 S at 1.65 Å and 2 Sb at 2.19 Å, where S had 2 Sb at 2.54 Å, and lies 0.4 Å off the site, and one S atom has moved 2.3 Å towards the defect's site. At a charge of +3, with two unpaired electrons and 54% of the atoms' spin on one S and one N, it has 1 S at 1.59 Å and 2 Sb at 2.24 Å, where S had 2 Sb at 2.54 Å, and lies 0.6 Å off the site, and one S atom has moved 2.5 Å towards the defect's site.", "At a charge of +3 and −1 at least one starting structure didn't settle, or rearranged the whole cell, and is left out.", "The levels on the other sites are only for information, and are from r²SCAN+rVV10's energies in the first supercell, counted from HSE06's valence-band top. On S2 it costs 0.19 eV less in mid-gap, and has (+1/−1) at 0.31 eV. On S1 it costs 0.13 eV less in mid-gap, and has (+3/−1) at 0.37 eV.", "These further numbers aren't settled. By r²SCAN+rVV10's own states, at +3, +2, +1 and −1, (+2/−1) lies 0.48 eV above the valence-band top. At a charge of 0 the search for a trapped hole found one that is bound by 0.05 eV, but only 16% of it lies on its leading atom. The distortion that traps the hole costs 0.33 eV, so that its light would peak at 1.45 eV.", "The closed shell at a charge of +1 came out unstable beside a stable open one, from whose structure it wasn't started. So a lower form or spin of it may have been missed, and its energy and levels aren't settled. A charge of 0 may be stable too, since there is only a bound on its energy.", "These numbers aren't settled, and are only for information. The charges that came out stable are +3, +2 and −1. With the Fermi level at the valence-band top, the formation energy came out at 2.64 eV at a charge of +1. Counted from the valence-band top, the runs put the level (+2/−1) at 0.48 eV.", "Its structure at a charge of +1 isn't described here, and may differ by bonds that are broken or made. Each charge's spin was chosen at a k-point that splits degenerate levels, and in PBEsol unless another came close there, so a higher one may be the true one. Only the nearest neighbours are listed, so longer bonds may be left out. An element's sites are numbered in the order in which the structure lists them.", "The remaining notes are on the crystal's structure and ground state.", "Only estimates put some other structures of this formula higher, so one may still be lower. They rest partly on a stored DFT result in ABINIT's r²SCAN, shifted by a fit to the scale of our DFT code's r²SCAN+rVV10, and partly on a structure that a learned potential relaxed, and DFT didn't."]}, "run_times": {"this_property": ["Our DFT code, r²SCAN single point, 2 runs (20 atoms): 10 s (20 k-points) and 14 s (90 k-points) on 4 vCPUs.", "Our DFT code, r²SCAN single point with band energies, 6 runs (20 atoms): from 13 s (48 k-points, bands at 4 k-points) to 35 s (20 k-points, bands at 16 k-points) on 4 vCPUs, summing to 2.1 min.", "Our DFT code, HSE06 single point with band energies (20 atoms, 32 k-points, bands at 2 k-points): 1.9 min on 32 vCPUs (AMD EPYC).", "Our DFT code, r²SCAN DFPT Γ-point phonons, permittivity and Born charges with their ground state (20 atoms, 32 k-points, further k-points of its own for the field's response): 2.3 min on 16 vCPUs (AMD EPYC).", "Our DFT code, r²SCAN DFPT Γ-point phonons with their ground state (20 atoms, 126 k-points): 2.0 min on 16 vCPUs (AMD EPYC).", "pydefect, finite-size charge corrections, 100 runs: 2 to 5 s each on 4 vCPUs, summing to 4.8 min.", "Its runs, timed or not, include those on the perfect crystal, and any on an element, but not those behind its hull of competing phases."]}}